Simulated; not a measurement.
{"formula": "Na2BaS2", "space_group": "P-3m1", "property": "orbital make-up of the electronic states", "method": {"name": "r²SCAN+rVV10, with Löwdin's projections of the states", "program": "our DFT code", "known_error": "In our tests on 61 crystals, our DFT code and VASP agreed within 0.05 eV on a centre and 1 point on a share nine times in ten, but another choice of orbitals often changes a share by 10 to 60% of itself, and typically moves a centre by 0.1 eV, or by 0.3 for an early metal's d and 0.7 for a metal's p."}, "notes": ["Our DFT code projects the states on free atoms' orbitals, made orthogonal by Löwdin's method, and our own script averages over energy, so counts and shares are approximate.", "A shell's centre is the mean energy of the middle 80% of its filled states, over all its element's atoms, and its marks are the means around their 10% and 90% points. Its count includes its share of the bonds, so a formally empty shell has one too.", "Energies are from the valence-band top, and states are counted down to −17 eV. A shell may have gaps between its marks, so its centre is a mean and needn't be a level. Weight in a distant band can pull a mark far out, and the centre too.", "The shares of the highest filled and the lowest empty state are means over any states that are degenerate with them. Those within 0.3 eV can differ, since a flatter band nearby can outweigh that state.", "The rest of the states lies in shells that aren't named, such as most elements' outer s, or in no orbital, as between the atoms. Most metals' empty p shells aren't projected on, so their neighbours' counts and shares take in part of that weight.", "The empty d shell of Ba is projected on for the shares, and not for the counts.", "The d shell of Ba is wide enough to take in part of the neighbours' states, so its weight in the filled states can be too high.", "These states are calculated without spin–orbit coupling, which would split Ba 5p.", "The remaining notes are on the crystal's structure and ground state.", "The gap in r²SCAN+rVV10 is typically 20 to 30% too narrow, by our tests."], "structure": {"cell": {"a": 4.553, "c": 7.428}, "sites": [["Na", "2d", "1/3", "2/3", 0.3759], ["Ba", "1a", 0, 0, 0], ["S", "2d", "1/3", "2/3", 0.7551]], "relaxed_in": "r²SCAN+rVV10", "starting_structure": "a calculated one from the Open Quantum Materials Database"}, "values": {"filled_shells": {"Ba 5p": {"electrons_per_atom": 6.0, "centre_eV": -11.49, "lower_mark_eV": -12.0, "upper_mark_eV": -10.2}, "S 3p": {"electrons_per_atom": 5.4, "centre_eV": -0.68, "lower_mark_eV": -1.4, "upper_mark_eV": -0.2}}, "shares_within_0.3_eV_of_the_valence_band_top_percent": {"S 3p": 94, "Ba 5d": 2, "the rest": 3}, "shares_within_0.3_eV_of_the_conduction_band_bottom_percent": {"Ba 5d": 77, "S 3p": 6, "the rest": 17}, "shares_of_the_highest_filled_state_percent": {"S 3p": 98, "the rest": 2}, "shares_of_the_lowest_empty_state_percent": {"Ba 5d": 82, "S 3p": 6, "the rest": 13}}, "ground_state": {"method": "r²SCAN+rVV10", "program": "our DFT code", "energy_above_hull_meV_per_atom": 6, "magnetic_order": "none"}, "notes_on_the_results": {"notes": ["The highest energy at which Ba 5p holds most of the states is −11.27 eV, and the next band begins 0.60 eV above that."]}, "run_times": {"this_property": ["Our DFT code, r²SCAN+rVV10 single point with density of states, 2 runs (5 atoms, 196 k-points, 1,568-point k-mesh for the density of states): 7 to 8 s each on 16 vCPUs (Intel Xeon).", "Of these, the runs added for the analysis of the shells (methods run: r²SCAN+rVV10) used 1.9 vCPU-minutes.", "Of these, the runs added for the analysis of the band edges (methods run: r²SCAN+rVV10) used 2.1 vCPU-minutes.", "A calculation may also rest on runs that weren't added for it."]}}